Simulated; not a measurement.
{"formula": "Cs3AuO", "space_group": "P6_3/mmc", "property": "band gap", "method": {"name": "HSE06, without phonons or spin–orbit coupling, but for the values that name the coupling", "program": "dft", "known_error": "In our tests on 150 semiconductors to which it gave 1 to 4 eV, HSE06 missed the measured gap by 0.3 eV on average, and was up to about 1 eV too narrow in ionic ones."}, "notes": ["The change that spin–orbit coupling makes to the gap is from HSE06 made self-consistent with it.", "In our tests on 16 gaps under 4 eV, HSE06 with the coupling was 0.2 eV narrower than measured on average, and it can be 1 eV narrower in an ionic crystal."], "caution": "The crystal's structure or ground state is in some doubt; see the notes after the results.", "values": {"band_gap_eV": 2.44, "gap_type": "direct", "valence_top_at": "M", "conduction_bottom_at": "M", "least_direct_gap_eV": 2.44, "band_gap_with_spin_orbit_eV": 2.36, "least_direct_gap_with_spin_orbit_eV": 2.36}, "structure": {"cell": {"a": 7.7, "c": 6.928}, "sites": [["Cs", "6h", 0.8376, 0.6752, 0.25], ["Au", "2c", "1/3", "2/3", 0.25], ["O", "2a", 0, 0, 0]], "relaxed_in": "r²SCAN+rVV10", "starting_structure": "a measured one from the Crystallography Open Database"}, "ground_state": {"method": "r²SCAN+rVV10", "program": "dft", "energy_above_hull_meV_per_atom": 0, "band_gap_eV": 1.65, "band_gap_with_spin_orbit_eV": 1.57, "magnetic_order": "none"}, "notes_on_the_results": {"notes": ["The valence bands are as high at K, to within 0.01 eV.", "The remaining notes are on the crystal's structure and ground state.", "Its volume ends 5% smaller than in the measured structure from which it began, which is beyond the usual error."]}, "run_times": {"this_property": ["HSE06 single point with band energies, 2 runs (10 atoms): 17 s (3×3×3 k-mesh, bands at 1 k-point) and 20 s (36 k-points, bands at 2 k-points) on 16 vCPUs (AMD EPYC).", "HSE06+SOC single point with band energies (10 atoms, 3×3×3 k-mesh, bands at 1 k-point): 74 s on 32 vCPUs (AMD EPYC).", "Together these used 49 vCPU-minutes."]}}